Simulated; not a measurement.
{"formula": "VFeRhGa", "space_group": "F-43m", "property": "relaxed structure and formation energy", "method": {"name": "r²SCAN", "program": "dft", "known_error": "On magnetic metals in our tests, it missed measured formation enthalpies by 0.08 eV per atom and volumes by 2% on average. Its competing phases and elements may have used any of our builds. Put on one zero, their energies agreed within 0.13 meV per atom in nine of ten, but about one magnetic run in fifty ended in another state."}, "notes": ["A learned potential took the relaxation's first steps, and DFT finished it. No distortion of lower symmetry was looked for, except any that an order of spins or orbitals brings, so the crystal may be unstable against one.", "The hull is built from a list of measured and predicted phases of these elements, in the same method. Most of those were relaxed by a learned potential and then loosely by DFT, which in a few left the potential's cell as it was.", "In our tests the cohesive energies of 22 transition metals missed by 0.4 eV per atom on average, and a compound carries its elements' errors in proportion.", "The states at the Fermi level are averaged over about 0.1 eV.", "Our list of phases has no other structure of this formula, so none was compared.", "r²SCAN puts the magnetic metals Cr, Fe and Co too low in energy beside many of their compounds, so one that has been made can seem unstable, most of all where that element is among its competing phases. In our tests, the formation energies of CoSb, Co₂P, Zr₂Co, HfCo₂, FeGe, FeSi and Cr₃Si lay about 0.1 to 0.2 eV per atom above measured ones, but those of Pt's alloys with Cr or Fe (CrPt₃, FePt, FePt₃ and Fe₃Pt) lay about as far below.", "r²SCAN can give a metal moments that are too large, or that the real one lacks, and can choose the wrong order."], "caution": "Some of these results are doubtful; see the notes after them.", "structure": {"cell": {"a": 5.92}, "sites": [["V", "4a", 0, 0, 0], ["Fe", "4c", 0.25, 0.25, 0.25], ["Rh", "4d", 0.75, 0.75, 0.75], ["Ga", "4b", 0.5, 0.5, 0.5]], "relaxed_in": "r²SCAN", "before_relaxation": {"source": "a calculated one from the Open Quantum Materials Database", "space_group": "F-43m", "cell": {"a": 5.91}, "sites": [["V", "4a", 0, 0, 0], ["Fe", "4c", 0.25, 0.25, 0.25], ["Rh", "4d", 0.75, 0.75, 0.75], ["Ga", "4b", 0.5, 0.5, 0.5]]}}, "values": {"formation_energy_eV_per_atom": -0.388, "energy_above_hull_meV_per_atom": 51, "cohesive_energy_eV_per_atom": 4.79, "band_gap_eV": 0.0, "states_at_fermi_level_per_eV_per_atom": 0.37, "unenhanced_sommerfeld_coefficient_mJ_per_K2_per_mol_of_atoms": 0.86, "density_g_per_cm3": 8.95, "volume_Å3_per_atom": 12.97, "magnetic_order": "antiferromagnetic", "kind_of_order_is_decided_in_this_method": true, "net_moment_μB_per_formula_unit": 0.0, "dimensions_of_bonding": 3, "is_polar": false, "nearest_neighbours_Å": {"Fe–Ga": 2.56, "V–Fe": 2.56, "V–Rh": 2.56}, "neighbours": {"V": "4 Fe at 2.56 Å, 4 Rh at 2.56 Å and 6 Ga at 2.96 Å", "Fe": "4 V at 2.56 Å, 4 Ga at 2.56 Å and 6 Rh at 2.96 Å", "Rh": "4 V at 2.56 Å, 4 Ga at 2.56 Å and 6 Fe at 2.96 Å", "Ga": "4 Fe at 2.56 Å, 4 Rh at 2.56 Å and 6 V at 2.96 Å"}, "lowest_mixture_of_other_formulas": [{"formula": "VFe2", "space_group": "I4/mmm", "share_of_atoms": 0.375, "formation_energy_eV_per_atom": -0.127, "structure_is_by_analogy": true}, {"formula": "RhGa", "space_group": "Pm-3m", "share_of_atoms": 0.375, "formation_energy_eV_per_atom": -0.727, "structure_is_from": "the Materials Project"}, {"formula": "V5RhGa2", "space_group": "P-4m2", "share_of_atoms": 0.167, "formation_energy_eV_per_atom": -0.398, "structure_is_by_analogy": true}, {"formula": "Rh2VGa", "space_group": "I4/mmm", "share_of_atoms": 0.083, "formation_energy_eV_per_atom": -0.622, "structure_is_from": "OQMD"}], "energy_above_that_mixture_meV_per_atom": 51}, "notes_on_the_results": {"notes": ["The formation energy is relative to bcc V, ferromagnetic bcc Fe, fcc Rh and α-Ga.", "In its magnetic order, a distortion strains the crystal by up to 1.5%, which is averaged out in the structure that is given."]}, "run_times": {"relaxation_and_ground_state": ["The learned potential PET-OMat, first guess at the structure, which DFT may not use (4 atoms): 10 s on 4 vCPUs (AMD EPYC).", "r²SCAN single point, 3 runs (4 atoms, spin-polarised): from 9 s (6×6×6 k-mesh) to 22 s (1,024 k-points, light settings) on 4 vCPUs (AMD EPYC), summing to 45 s.", "r²SCAN relaxation (4 atoms, 9×9×9 k-mesh, spin-polarised, 6 steps): 16 s on 4 vCPUs (AMD EPYC).", "r²SCAN relaxation, 2 runs (spin-polarised): 13 s (4 atoms, 16×16×16 k-mesh, 4 steps) and 28 s (16 atoms, 256 k-points, 5 steps) on 16 vCPUs (AMD EPYC).", "r²SCAN single point, 12 runs: from 5 s (4 atoms, 1,024 k-points, light settings) to 39 s (8 atoms, 512 k-points, spin-polarised, light settings) on 4 vCPUs (AMD EPYC), summing to 4.1 min.", "r²SCAN single point, 2 runs (16 atoms, spin-polarised): 15 s (256 k-points, light settings) and 17 s (432 k-points) on 16 vCPUs (AMD EPYC).", "r²SCAN single point with band energies (8 atoms, 864 k-points, bands at 207 k-points, spin-polarised): 22 s on 16 vCPUs (AMD EPYC).", "Together these used 47 vCPU-minutes."]}}